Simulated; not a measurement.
{"formula": "Rb2Ce2MgSe6", "space_group": "C2/m", "property": "relaxed structure and formation energy", "method": {"name": "r²SCAN+rVV10", "program": "dft", "known_error": "On compounds with a large volume per atom in our tests, it missed measured formation enthalpies by 0.06 eV per atom and volumes by 1.7% on average. Its competing phases and elements may have used any of our builds. Put on one zero, their energies agreed within 0.13 meV per atom in nine of ten, but about one magnetic run in fifty ended in another state."}, "notes": ["A learned potential took the relaxation's first steps, and DFT finished it. No distortion of lower symmetry was looked for, except any that an order of spins or orbitals brings, so the crystal may be unstable against one.", "The hull is built from a list of measured and predicted phases of these elements, in the same method. Most of those were relaxed by a learned potential and then loosely by DFT, which in a few left the potential's cell as it was.", "A label such as Se1 counts that element's sites, in the structure's order.", "The formation energy is relative to bcc Rb, fcc Ce, hcp Mg and trigonal Se.", "Our list of phases has no other structure of this formula, so none was compared.", "r²SCAN leaves the 4f electron of trivalent Ce at the Fermi level, which can make an insulator a metal. A partly filled 4f shell has several states in r²SCAN, and a calculation can end in one that is up to 0.1 eV per atom above the lowest.", "The gap in r²SCAN+rVV10 is typically 20 to 30% too narrow, by our tests."], "caution": "Some of these results are doubtful; see the notes after them.", "structure": {"cell": {"a": 7.175, "b": 12.385, "c": 8.367, "beta": 106.47}, "sites": [["Rb", "4g", 0, 0.1661, 0], ["Ce", "4h", 0, 0.3335, 0.5], ["Mg", "2c", 0, 0, 0.5], ["Se", "4i", 0.2636, 0, 0.3103], ["Se", "8j", 0.2286, 0.1647, 0.6915]], "relaxed_in": "r²SCAN+rVV10", "before_relaxation": {"source": "a calculated one from the Alexandria database", "space_group": "C2/m", "cell": {"a": 7.237, "b": 12.553, "c": 8.496, "beta": 106.34}, "sites": [["Rb", "4g", 0, 0.1657, 0], ["Ce", "4h", 0, 0.3338, 0.5], ["Mg", "2c", 0, 0, 0.5], ["Se", "4i", 0.2636, 0, 0.3135], ["Se", "8j", 0.2279, 0.166, 0.6888]]}}, "values": {"formation_energy_eV_per_atom": -1.681, "energy_above_hull_meV_per_atom": 68, "cohesive_energy_eV_per_atom": 4.26, "band_gap_eV": 1.24, "gap_is_direct": true, "least_direct_gap_eV": 1.24, "density_g_per_cm3": 4.42, "volume_Å3_per_atom": 32.41, "magnetic_order": "none", "dimensions_of_bonding": 3, "is_polar": false, "nearest_neighbours_Å": {"Mg–Se": 2.79, "Ce–Se": 2.85, "Rb–Se": 3.43}, "neighbours": {"Rb": "6 Se (4 at 3.43 and 2 at 3.46 Å)", "Ce": "6 Se at 2.85 Å [CeSe₆ octahedron, angles 85 to 94°]", "Mg": "6 Se (2 at 2.79 and 4 at 2.82 Å) [MgSe₆ octahedron, angles 87 to 93°]", "Se1": "1 Mg at 2.79 Å, 2 Ce at 2.85 Å and 2 Rb at 3.43 Å", "Se2": "1 Mg at 2.82 Å, 2 Ce at 2.85 Å and 2 Rb at 3.43 and 3.46 Å"}, "lowest_mixture_of_other_formulas": [{"formula": "RbCeSe2", "space_group": "R-3m", "share_of_atoms": 0.436, "formation_energy_eV_per_atom": -2.017, "structure_is_from": "the Materials Project"}, {"formula": "RbCe2Se6", "space_group": "Immm", "share_of_atoms": 0.327, "formation_energy_eV_per_atom": -1.583, "structure_is_by_analogy": true}, {"formula": "Rb2Mg3Se4", "space_group": "Ibam", "share_of_atoms": 0.164, "formation_energy_eV_per_atom": -1.493, "structure_is_by_analogy": true}, {"formula": "MgSe", "space_group": "Fm-3m", "share_of_atoms": 0.073, "formation_energy_eV_per_atom": -1.473, "structure_is_from": "the Materials Project"}], "energy_above_that_mixture_meV_per_atom": 68}, "notes_on_the_results": {"notes": ["Through its 6 Se, Ce shares edges with 3 Ce and 3 Mg. Through its 6 Se, Mg shares edges with 6 Ce. That count leaves out Rb.", "No moments survive from a start with parallel spins.", "The band gap is direct, at Γ. The conduction bands are as low at the zone-boundary point k = (0, 0, 0.5), to within 0.01 eV. Here k is in the reciprocal axes of the conventional cell.", "Its Ce comes out tetravalent, with no moment, which is doubtful in a compound without N, O, F or Cl: in our tests Ce was trivalent in all 30 such compounds that had a gap and a measured structure, though most of their formulas ask for that. So the real crystal, if it exists, may have moments on Ce, and then a narrower gap or none, whatever the method's usual error."]}, "run_times": {"relaxation_and_ground_state": ["The learned potential PET-MAD, first guess at the structure, which DFT may not use (11 atoms): 11 s on 4 vCPUs (AMD EPYC).", "r²SCAN+rVV10 single point (11 atoms, 24 k-points, spin-polarised): 27 s on 4 vCPUs (Intel Xeon).", "r²SCAN+rVV10 single point (11 atoms, 108 k-points): 16 s on 16 vCPUs (Intel Xeon).", "r²SCAN+rVV10 relaxation (11 atoms, 24 k-points, 5 steps): 9 s on 16 vCPUs (Intel Xeon).", "r²SCAN+rVV10 single point with band energies, 2 runs (11 atoms, 24 k-points): 13 s (bands at 76 k-points) and 15 s (bands at 37 k-points) on 16 vCPUs (Intel Xeon).", "Together these used 17 vCPU-minutes."]}}